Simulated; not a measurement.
{"formula": "BaCo4InO7", "space_group": "P1", "property": "phonon spectrum", "method": {"name": "harmonic phonons by finite displacements in r²SCAN+U", "program": "The DFT code for the forces and phonopy 4.13 for the interpolation, with our own scripts for the force constants and sums", "known_error": "In our tests of r²SCAN on magnetic insulators, mostly with a U, the highest optical frequency at Γ, without any longitudinal shift, was typically 1% from the measured one and at worst 35% (17 crystals), and the entropy, which lacks the spins' part, up to 22% too low (4)."}, "notes": ["The force constants are from frozen waves at 8 distinct wavevectors, on a superlattice that is at least 12 Å across.", "The LO–TO splitting is from Born charges and ε∞ found by perturbation theory with PBEsol+U, on the crystal as relaxed in PBEsol+U, with a U of 3.32 eV on Co, so the longitudinal modes and the highest frequency are less sure than the rest.", "The optical frequencies at Γ are without the shift of the longitudinal modes.", "The sums over the modes are given whether or not the crystal survives to each temperature, and leave out anharmonicity, thermal expansion and the spins' part.", "The forces are those of its calculated ferrimagnetic order at 0 K.", "An instability between the calculated wavevectors could be missed, as could a weak one to a uniform strain.", "The Debye temperature is that of a Debye spectrum with the same mean frequency, and can lie far from the usual one, which rests on the sound waves.", "The dispersion's lines are in the reciprocal axes of the conventional cell, and run from Γ up to the wave that doubles the primitive cell. A point with * is interpolated, which is least sure for the lowest branches, and can make a real mode imaginary. At ζ = 0 the longitudinal modes have their shift for that direction.", "Wavevectors q are in the reciprocal axes of the conventional cell.", "The remaining notes are on the crystal's structure and ground state.", "In our tests on oxides, the gap in r²SCAN with a U missed measured ones by 0.5 eV on average, and was about as often too wide as too narrow.", "r²SCAN+U can choose the wrong magnetic order, or give one to a crystal that really has none.", "With a U, an order of the d orbitals can distort a crystal far more than it really does."], "caution": "Some of these results are doubtful; see the notes after them.", "structure": {"cell": {"a": 6.215, "b": 6.236, "c": 10.156, "alpha": 90.29, "beta": 90.16, "gamma": 119.88}, "sites": [["Ba", "1a", 0, 0, 0], ["Ba", "1a", 0.3281, 0.6735, 0.5052], ["Co", "1a", 0.0117, 0.498, 0.8145], ["Co", "1a", 0.3216, 0.1593, 0.3152], ["Co", "1a", 0.4831, 0.9994, 0.8149], ["Co", "1a", 0.5051, 0.5236, 0.8196], ["Co", "1a", 0.6574, 0.3375, 0.5647], ["Co", "1a", 0.6698, 0.3347, 0.0654], ["Co", "1a", 0.8175, 0.6835, 0.3151], ["Co", "1a", 0.8534, 0.1817, 0.3157], ["In", "1a", 0.3238, 0.6789, 0.1246], ["In", "1a", 0.9985, 0.9971, 0.6232], ["O", "1a", 0.0056, 0.4437, 0.0039], ["O", "1a", 0.1391, 0.8365, 0.2319], ["O", "1a", 0.154, 0.8232, 0.7419], ["O", "1a", 0.1833, 0.3711, 0.2665], ["O", "1a", 0.1983, 0.3478, 0.7405], ["O", "1a", 0.3219, 0.1103, 0.5026], ["O", "1a", 0.4469, 0.0005, 0.0033], ["O", "1a", 0.541, 0.5504, 0.0022], ["O", "1a", 0.6609, 0.8676, 0.2483], ["O", "1a", 0.664, 0.3473, 0.7592], ["O", "1a", 0.6709, 0.3354, 0.2595], ["O", "1a", 0.6879, 0.8545, 0.7612], ["O", "1a", 0.7731, 0.6719, 0.5034], ["O", "1a", 0.8685, 0.2032, 0.5024]], "relaxed_in": "r²SCAN+U (U = 2.3 eV on Co)", "starting_structure": "a calculated one from the Materials Project"}, "values": {"has_imaginary_modes": false, "highest_frequency_cm-1": 657, "optical_frequencies_at_gamma_cm-1": [33, 41, 49, 68, 69, 75, 85, 86, 95, 99, 103, 105, 108, 110, 112, 120, 123, 126, 132, 143, 147, 149, 164, 167, 171, 180, 184, 191, 192, 193, 204, 206, 210, 217, 226, 240, 247, 266, 270, 273, 277, 284, 289, 290, 307, 422, 443, 446, 447, 451, 455, 458, 467, 470, 478, 482, 492, 496, 502, 505, 517, 519, 522, 529, 547, 556, 559, 566, 572, 580, 598, 601, 610, 632, 646], "highest_longitudinal_frequency_at_gamma_cm-1": 650, "frequencies_at_zone_boundary_cm-1": {"q = (0, 0, 1/2)": [20, 33, 37, 40, 53, 62, 72, 77, 83, 88, 95, 98, 99, 100, 105, 106, 112, 115, 119, 122, 129, 132, 133, 138, 144, 147, 152, 158, 181, 189, 197, 198, 202, 204, 219, 225, 231, 235, 241, 244, 266, 270, 276, 283, 284, 286, 296, 301, 424, 444, 446, 451, 454, 457, 466, 467, 482, 484, 486, 493, 496, 502, 505, 517, 518, 523, 543, 552, 557, 562, 571, 580, 596, 600, 609, 618, 640, 644], "q = (0, 1/2, 0)": [27, 53, 59, 65, 70, 73, 76, 82, 86, 90, 93, 102, 110, 115, 118, 121, 122, 124, 129, 144, 145, 146, 153, 158, 164, 168, 173, 176, 181, 183, 190, 193, 198, 202, 207, 214, 218, 227, 233, 239, 248, 261, 265, 268, 272, 276, 328, 337, 426, 442, 445, 448, 458, 461, 470, 479, 483, 485, 490, 498, 505, 508, 517, 519, 524, 536, 540, 550, 557, 559, 566, 572, 592, 596, 603, 610, 644, 651], "q = (1/2, 0, 0)": [36, 51, 57, 62, 66, 73, 81, 84, 89, 92, 97, 103, 108, 112, 114, 119, 124, 126, 130, 144, 147, 150, 154, 159, 162, 163, 168, 179, 182, 186, 193, 195, 198, 202, 208, 210, 215, 226, 234, 241, 248, 258, 268, 270, 276, 280, 318, 338, 425, 438, 445, 454, 456, 463, 469, 475, 479, 489, 494, 498, 506, 509, 516, 525, 526, 534, 538, 551, 554, 557, 569, 574, 589, 595, 604, 608, 641, 656], "q = (1/2, 0, 1/2)": [40, 44, 57, 68, 72, 75, 75, 84, 86, 90, 94, 95, 102, 104, 115, 120, 131, 137, 140, 144, 146, 149, 156, 157, 161, 167, 174, 176, 179, 184, 189, 195, 199, 203, 208, 208, 212, 224, 228, 240, 248, 264, 268, 271, 277, 281, 324, 335, 424, 442, 445, 455, 456, 463, 467, 474, 478, 487, 489, 494, 505, 513, 519, 523, 529, 538, 543, 546, 553, 560, 568, 574, 580, 598, 606, 606, 639, 657], "q = (1/2, 1/2, 0)": [42, 52, 55, 58, 66, 69, 78, 84, 90, 96, 100, 103, 109, 114, 116, 119, 120, 127, 132, 133, 144, 150, 152, 159, 160, 171, 172, 175, 179, 185, 186, 196, 200, 201, 208, 212, 219, 228, 230, 247, 248, 254, 260, 271, 277, 279, 324, 340, 430, 444, 449, 454, 457, 460, 469, 478, 480, 486, 491, 498, 499, 504, 515, 522, 525, 540, 546, 550, 554, 559, 569, 575, 577, 597, 604, 609, 633, 641], "q = (1/2, 1/2, 1/2)": [42, 47, 57, 60, 63, 66, 80, 83, 88, 89, 97, 103, 108, 109, 114, 115, 130, 132, 137, 140, 146, 149, 161, 163, 166, 170, 172, 174, 176, 179, 184, 188, 195, 203, 210, 211, 224, 226, 228, 232, 254, 256, 266, 268, 278, 280, 331, 334, 428, 442, 446, 452, 462, 463, 468, 478, 483, 486, 492, 494, 501, 506, 514, 518, 532, 537, 545, 550, 554, 558, 566, 574, 584, 593, 606, 609, 635, 639], "q = (0, 1/2, 1/2)": [42, 52, 56, 68, 71, 73, 78, 80, 86, 88, 92, 98, 100, 102, 115, 119, 133, 136, 138, 141, 145, 150, 156, 157, 164, 166, 171, 178, 180, 182, 190, 194, 197, 201, 207, 210, 214, 226, 230, 240, 246, 260, 268, 271, 273, 278, 330, 336, 424, 445, 447, 451, 457, 462, 468, 476, 480, 486, 488, 490, 502, 511, 517, 524, 529, 540, 543, 547, 554, 561, 562, 572, 589, 600, 603, 609, 640, 654]}, "dispersion_cm-1": {"(ζ, 0, 0)": {"ζ = 0": [0, 0, 0, 34, 44, 49, 68, 69, 76, 85, 90, 95, 99, 104, 106, 108, 111, 113, 120, 123, 127, 133, 144, 147, 149, 164, 167, 171, 180, 186, 191, 193, 194, 204, 206, 211, 222, 234, 241, 247, 266, 271, 276, 281, 288, 289, 293, 307, 424, 443, 447, 447, 454, 458, 462, 467, 476, 481, 484, 495, 500, 505, 511, 519, 522, 529, 534, 547, 557, 561, 566, 579, 597, 598, 606, 614, 633, 648], "ζ = 1/4*": [35, 39, 45, 56, 64, 70, 74, 79, 87, 92, 95, 99, 103, 108, 111, 113, 116, 118, 121, 129, 135, 138, 140, 146, 153, 162, 170, 175, 181, 184, 192, 197, 199, 204, 213, 215, 221, 227, 237, 241, 255, 261, 273, 278, 283, 285, 306, 325, 425, 440, 447, 452, 456, 461, 465, 469, 477, 484, 488, 499, 504, 507, 514, 519, 522, 531, 541, 547, 553, 558, 571, 577, 594, 596, 604, 610, 638, 650], "ζ = 1/2": [36, 51, 57, 62, 66, 73, 81, 84, 89, 92, 97, 103, 108, 112, 114, 119, 124, 126, 130, 144, 147, 150, 154, 159, 162, 163, 168, 179, 182, 186, 193, 195, 198, 202, 208, 210, 215, 226, 234, 241, 248, 258, 268, 270, 276, 280, 318, 338, 425, 438, 445, 454, 456, 463, 469, 475, 479, 489, 494, 498, 506, 509, 516, 525, 526, 534, 538, 551, 554, 557, 569, 574, 589, 595, 604, 608, 641, 656]}, "(0, ζ, 0)": {"ζ = 0": [0, 0, 0, 34, 42, 49, 68, 69, 76, 85, 89, 96, 100, 104, 105, 108, 111, 112, 121, 123, 127, 133, 144, 147, 149, 164, 167, 171, 180, 186, 191, 193, 194, 205, 206, 210, 223, 231, 240, 247, 266, 271, 274, 277, 288, 290, 300, 308, 423, 443, 446, 451, 454, 456, 461, 468, 478, 481, 486, 493, 500, 504, 511, 519, 522, 529, 536, 547, 556, 560, 566, 579, 591, 601, 604, 617, 635, 648], "ζ = 1/4*": [31, 37, 42, 58, 63, 69, 75, 77, 82, 91, 97, 100, 105, 107, 111, 113, 115, 119, 124, 129, 132, 137, 141, 147, 150, 166, 169, 173, 181, 186, 192, 195, 201, 204, 211, 214, 220, 225, 239, 243, 256, 261, 268, 274, 281, 283, 314, 325, 424, 443, 444, 451, 458, 460, 466, 471, 477, 483, 489, 499, 500, 507, 511, 518, 524, 534, 541, 546, 552, 558, 568, 580, 591, 597, 604, 613, 639, 649], "ζ = 1/2": [27, 53, 59, 65, 70, 73, 76, 82, 86, 90, 93, 102, 110, 115, 118, 121, 122, 124, 129, 144, 145, 146, 153, 158, 164, 168, 173, 176, 181, 183, 190, 193, 198, 202, 207, 214, 218, 227, 233, 239, 248, 261, 265, 268, 272, 276, 328, 337, 426, 442, 445, 448, 458, 461, 470, 479, 483, 485, 490, 498, 505, 508, 517, 519, 524, 536, 540, 550, 557, 559, 566, 572, 592, 596, 603, 610, 644, 651]}, "(0, 0, ζ)": {"ζ = 0": [0, 0, 0, 34, 42, 50, 68, 70, 82, 86, 91, 96, 100, 103, 105, 108, 111, 112, 120, 123, 126, 132, 143, 147, 149, 164, 167, 171, 180, 185, 192, 193, 194, 205, 207, 217, 224, 240, 243, 247, 268, 270, 274, 278, 284, 289, 290, 307, 423, 444, 447, 451, 455, 458, 465, 467, 478, 481, 485, 492, 496, 502, 505, 517, 520, 522, 546, 551, 556, 564, 569, 579, 588, 599, 603, 616, 635, 646], "ζ = 1/4*": [15, 21, 32, 46, 48, 49, 67, 70, 81, 85, 91, 97, 100, 103, 107, 109, 112, 115, 120, 122, 128, 133, 139, 143, 144, 151, 160, 164, 179, 189, 191, 196, 199, 207, 217, 220, 226, 236, 242, 248, 264, 271, 275, 281, 285, 288, 292, 305, 424, 444, 447, 451, 455, 458, 465, 467, 480, 483, 486, 492, 496, 502, 505, 517, 519, 523, 544, 551, 556, 563, 570, 580, 593, 599, 605, 617, 637, 646], "ζ = 1/2": [20, 33, 37, 40, 53, 62, 72, 77, 83, 88, 95, 98, 99, 100, 105, 106, 112, 115, 119, 122, 129, 132, 133, 138, 144, 147, 152, 158, 181, 189, 197, 198, 202, 204, 219, 225, 231, 235, 241, 244, 266, 270, 276, 283, 284, 286, 296, 301, 424, 444, 446, 451, 454, 457, 466, 467, 482, 484, 486, 493, 496, 502, 505, 517, 518, 523, 543, 552, 557, 562, 571, 580, 596, 600, 609, 618, 640, 644]}}, "density_of_states": {"bin_width_cm-1": 40, "percent_of_modes": [1, 8, 12, 11, 10, 9, 7, 2, 2, 0, 1, 10, 9, 8, 6, 4, 2]}, "mean_frequency_cm-1": 302, "mean_frequency_by_element_cm-1": {"Ba": 80, "Co": 217, "In": 168, "O": 401}, "debye_temperature_of_the_mean_frequency_K": 579, "widest_gap_cm-1": 82, "branch_groups": [{"branches": 48, "range_cm-1": [0, 340], "kinetic_energy_percent": {"Co": 43, "O": 32, "Ba": 12, "In": 12}}, {"branches": 1, "range_cm-1": [422, 431], "kinetic_energy_percent": {"O": 85, "Co": 14}}, {"branches": 27, "range_cm-1": [438, 620], "kinetic_energy_percent": {"O": 89, "Co": 11}}, {"branches": 2, "range_cm-1": [632, 657], "kinetic_energy_percent": {"O": 89, "Co": 11}}], "zero_point_energy_meV_per_atom": 56.1, "vibrational_free_energy_meV_per_atom": {"50 K": 56, "100 K": 53, "200 K": 40, "298 K": 19, "600 K": -84, "1000 K": -277}, "vibrational_entropy_J_per_K_mol_atoms": {"50 K": 2.5, "100 K": 7.6, "200 K": 17.0, "298 K": 24.4, "600 K": 39.9, "1000 K": 52.2}, "isochoric_heat_capacity_J_per_K_mol_atoms": {"50 K": 4.8, "100 K": 10.2, "200 K": 16.8, "298 K": 20.2, "600 K": 23.5, "1000 K": 24.4}, "isochoric_specific_heat_at_298_K_J_per_g_K": 0.438, "mean_on_site_force_constant_N_per_m": {"Ba": 68, "Co": 226, "In": 241, "O": 181}, "rms_displacement_along_one_axis_at_298_K_Å": {"Ba": 0.118, "Co": 0.088, "In": 0.075, "O": 0.118}, "rms_displacement_along_one_axis_at_0_K_Å": {"Ba": 0.043, "Co": 0.043, "In": 0.034, "O": 0.063}, "rms_displacement_by_axis_at_298_K_Å": {"Ba": {"a": 0.116, "b": 0.111, "c": 0.129}, "Co": {"a": 0.087, "b": 0.087, "c": 0.09}, "In": {"a": 0.075, "b": 0.075, "c": 0.076}, "O": {"a": 0.117, "b": 0.113, "c": 0.129}}}, "ground_state": {"method": "r²SCAN+U", "program": "dft", "energy_above_hull_meV_per_atom": 17, "magnetic_order": "ferrimagnetic"}, "notes_on_the_results": {"notes": ["The zone's boundary is listed only where a wave doubles the cell. The softest mode there has 45% of its kinetic energy on O, 31% on Co and 16% on In. O moves furthest.", "Its d or f orbitals are ordered, and how its modes split depends on which of their states the search found.", "The remaining notes are on the crystal's structure and ground state.", "The crystal's relaxation moved far from the starting structure.", "The crystal's relaxation began in space group P6_3mc with 26 atoms in the primitive cell, and didn't keep that symmetry.", "Its opposed Co moments are equal, as in an antiferromagnet, and it counts as ferrimagnetic only because no symmetry relates their sites."]}, "run_times": {"this_property": ["r²SCAN+U single point, 703 runs (spin-polarised): from 85 s (26 atoms, 192 k-points) to 15 min (52 atoms, 96 k-points) on 16 vCPUs (AMD EPYC), summing to 64 h.", "PBEsol+U single point, 4 runs (26 atoms, spin-polarised): from 19 s (32 k-points) to 85 s (144 k-points) on 16 vCPUs (AMD EPYC), summing to 3.3 min.", "PBEsol+U search for the lowest filling of the orbitals (26 atoms, 12 k-points, spin-polarised, light settings): 62 s on 4 vCPUs (AMD EPYC).", "PBEsol+U relaxation (26 atoms, 75 k-points, spin-polarised, 7 steps): 1.9 min on 16 vCPUs (AMD EPYC).", "PBEsol+U single point with band energies, 3 runs (26 atoms, 120 k-points, spin-polarised): from 81 s (bands at 30 k-points) to 2.9 min (bands at 241 k-points) on 16 vCPUs (AMD EPYC), summing to 6.0 min.", "PBEsol+U DFPT permittivity and Born charges with their ground state (26 atoms, 120 k-points, 144-point k-mesh for the field's response in a reduced basis, spin-polarised): 24 min on 32 vCPUs (AMD EPYC).", "phonopy, phonon spectrum and thermal properties from given force constants (26 atoms): 15 s on 4 vCPUs (AMD EPYC).", "phonopy, phonon density of states from given force constants (26 atoms): 7 s on 4 vCPUs (AMD EPYC).", "phonopy, phonon dispersion from given force constants (26 atoms): 2 s on 4 vCPUs (AMD EPYC).", "Together these used 1035 vCPU-hours."]}}